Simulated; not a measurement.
{"material": "amorphous SiO₂/largely crystalline HfO₂ with an oxide layer of 75% Pm and 25% W", "family": "dipole layers between amorphous silica and largely crystalline hafnia", "design": {"dopant": "W", "codopant": "Pm", "share": 75}, "added_cations_1e14_per_cm2": {"Pm": 5.44, "W": 1.81}, "method": "Learned potentials made this structure. NEP89 quenched the two films, and PET-MAD relaxed them, and then, with every mass set to 25 u, melted the middle of the stack at 5000 K, held it at 3200 K for 4.5 ps, cooled it to 1400 K in 9 ps and then to 100 K, and relaxed it. r²SCAN in our DFT code at 500 eV (PAW, Γ point, dipole correction) then relaxed it for up to 12 steps, towards 0.12 eV/Å. Atoms tagged 0 stayed where the potentials put them, and those tagged 2 moved as one body. The undoped stacks' and crystalline oxides' values were calculated beforehand in our DFT code, with the same PAW files. A threshold shift is the vacuum step of a blank, which is the same stack with a layer of HfO₂, less this stack's. The learned potential is poor for open 4f shells, so it melted La in place of Pm, and only the DFT relaxation tells the two apart. There Pm is trivalent, with its 4f electrons held in the core, so their levels are left out of the gap.", "check_against_measurements": "This method missed its check: for six elements, differences between mean shifts were 0.32 V off, where 0.25 was allowed and predicting no change gives 0.44. That supports a large change's direction, and not its size. The other quantities are unchecked. No measured shift was compared for Pm. No measured shift was compared for W.", "limits": "There is no silicon channel, gate metal or fixed charge, and the layer was put at the interface by hand. The potentials have no explicit long-range electrostatics. PET-MAD's energies favour large dipoles more than r²SCAN's do, so it probably exaggerates differences between layers. The slab's free faces can set its gap. The melt's height is fixed by an assumed volume for each oxide, which the added thickness mostly repeats.", "note": "This is one small glass. Its step scatters from glass to glass by 0.6 to 1.2 V, depending on the layer, so only the mean of many is a prediction. A state's shares are as our DFT code divides it among the atoms, and another division would give other shares.", "caution": "Some of these results are doubtful; see the notes after them.", "zero_of_the_shifts": "The blank only adds HfO₂ to HfO₂, which should shift nothing, yet its vacuum step lies 0.26 ± 0.05 V from that of the stack with no layer, for an unknown cause. So the zero of these shifts is unsure by about that much, and those from the blank were mostly more negative than the measured ones.", "threshold_shift_of_all_cells_V": {"mean": -0.418, "standard_error": 0.075, "cells": 128, "mean_from_the_stack_with_no_layer": -0.153}, "r2SCAN": {"vacuum_step_hafnia_less_silica_eV": -0.798, "slab_gap_eV": 3.505, "highest_filled_state_shares": {"Si": 0.0, "O": 0.96, "Hf": 0.04, "Pm": 0.0, "W": 0.0}, "lowest_empty_state_shares": {"Si": 0.0, "O": 0.39, "Hf": 0.03, "Pm": 0.05, "W": 0.52}, "threshold_shift_V": -1.135, "largest_force_left_eV_per_angstrom": 0.243, "dopants": {"Pm": {"effective_coordination_number": 5.36, "oxygen_bond_angstrom": 2.374, "share_of_its_oxygens_on_Si": 0.41, "share_of_its_oxygens_on_Hf": 0.37}, "W": {"effective_coordination_number": 4.39, "oxygen_bond_angstrom": 1.838, "share_of_its_oxygens_on_Si": 0.1, "share_of_its_oxygens_on_Hf": 0.4}}, "Si_O_Si_bridges": 44, "oxygens_on_one_Si": 8, "O_O_bonds": 0}, "structure_from_the_learned_potentials": {"cell_angstrom": [10.5, 10.5, 30.0], "elements": "Si O O O O Si Si O O O Si O Si O O Si Si O Si Si O O O O O O O Si O O Si O O O O O O O Si O Si Si O O Si O Si O O O O Si O O O O Si O O O Si O O Si O O Si O O Si Si Si O Hf Hf O O O O O O O O Hf O Hf O O O O O Hf O Hf O Hf O O O O O Hf Hf O O Hf Hf O O O O O Hf Hf O O O O Hf Hf O O O O Hf Hf O O O O Hf Hf O O Hf Hf O Hf Hf O O O Hf O Pm O O O W O O O O Pm Pm O W Pm O Pm O O O O O O Pm", "tags": "00000101101101110010101010110010110000110110010101101101111000011010010022122212111111222121212112212111221211122211112212211211122222211221221111111111111111111111111", "positions_angstrom": [[2.89, 8.423, 6.023], [7.888, 6.806, 6.371], [8.286, 2.009, 7.349], [9.665, 8.575, 5.875], [4.387, 8.602, 5.447], [1.184, 10.31, 13.707], [6.776, 9.222, 8.904], [4.102, 3.082, 10.128], [6.498, 5.692, 15.319], [8.072, 8.752, 8.04], [9.113, 10.176, 12.18], [2.648, 4.384, 11.543], [1.938, 3.24, 7.09], [6.977, 10.368, 9.987], [9.004, 6.539, 13.422], [9.348, 5.128, 10.073], [1.843, 8.073, 8.564], [3.144, 2.26, 6.61], [8.257, 7.134, 12.114], [1.388, 6.0, 6.564], [6.443, 2.173, 10.739], [4.971, 0.527, 5.857], [1.947, 9.324, 12.6], [1.742, 9.541, 5.665], [0.217, 5.545, 10.774], [8.966, 5.626, 8.559], [4.705, 6.031, 10.946], [2.903, 9.959, 16.079], [0.643, 9.047, 8.023], [0.4, 2.81, 6.785], [10.287, 2.03, 10.296], [2.182, 4.626, 6.327], [4.279, 8.387, 11.748], [3.403, 8.533, 19.071], [7.006, 9.18, 5.612], [5.868, 2.868, 6.302], [1.496, 6.551, 8.096], [10.315, 5.756, 6.267], [2.639, 8.25, 11.656], [6.182, 7.948, 9.778], [8.16, 8.385, 6.446], [6.484, 0.657, 11.36], [7.648, 0.32, 12.461], [10.125, 0.452, 6.395], [8.85, 5.644, 6.936], [1.314, 2.416, 10.807], [0.329, 9.528, 6.485], [2.13, 8.283, 10.128], [4.987, 1.571, 8.361], [9.384, 3.423, 10.229], [2.41, 6.75, 12.29], [9.874, 1.693, 7.367], [9.794, 0.797, 11.214], [5.078, 0.411, 12.034], [2.157, 7.042, 5.587], [8.217, 5.936, 10.982], [5.499, 7.454, 11.131], [0.86, 2.455, 16.458], [8.898, 8.608, 11.675], [5.635, 9.435, 7.777], [4.702, 1.822, 6.768], [6.578, 3.609, 8.663], [3.113, 8.473, 7.64], [3.625, 5.597, 12.101], [10.074, 10.101, 13.48], [1.97, 3.516, 8.675], [2.504, 3.37, 10.211], [10.328, 1.296, 8.851], [8.047, 4.34, 6.471], [5.539, 2.632, 9.484], [7.188, 3.207, 7.193], [5.518, 9.542, 6.164], [3.529, 2.151, 22.725], [0.028, 0.68, 24.118], [1.719, 7.4, 19.411], [7.025, 2.15, 22.73], [5.274, 4.638, 24.495], [5.28, 7.079, 24.546], [4.186, 5.919, 16.207], [5.281, 9.887, 24.491], [4.024, 0.001, 15.024], [7.265, 0.918, 18.44], [8.745, 8.794, 20.825], [3.58, 9.915, 20.454], [1.75, 8.805, 20.97], [0.09, 4.777, 20.414], [0.026, 4.678, 22.538], [0.023, 7.402, 22.733], [0.034, 9.929, 22.534], [8.71, 0.819, 20.66], [1.781, 9.884, 24.489], [7.794, 9.741, 17.034], [3.526, 4.679, 22.539], [3.407, 4.692, 20.367], [0.027, 2.153, 22.732], [7.074, 5.023, 20.338], [8.839, 6.045, 20.656], [3.527, 7.399, 22.735], [8.775, 4.638, 24.493], [6.412, 8.841, 16.07], [7.031, 7.397, 22.727], [1.629, 1.797, 18.491], [8.893, 7.459, 19.163], [5.227, 5.865, 20.171], [1.781, 1.826, 24.541], [3.53, 0.68, 24.116], [5.379, 2.462, 18.91], [8.773, 7.082, 24.553], [0.134, 3.342, 18.91], [9.708, 3.012, 14.084], [8.879, 3.511, 20.87], [3.533, 9.924, 22.534], [7.027, 5.932, 24.122], [8.775, 3.268, 23.02], [8.945, 8.12, 17.051], [3.352, 3.092, 18.742], [7.127, 3.448, 19.076], [1.779, 3.534, 20.916], [7.026, 0.682, 24.12], [8.776, 8.518, 23.018], [5.358, 8.894, 20.926], [1.774, 4.634, 24.494], [8.781, 9.891, 24.486], [5.147, 3.395, 20.735], [8.832, 2.24, 19.234], [1.776, 8.515, 23.017], [7.398, 6.155, 18.544], [0.126, 8.677, 19.062], [3.429, 3.618, 15.242], [5.275, 1.831, 24.548], [5.276, 3.27, 23.02], [5.28, 8.516, 23.019], [1.771, 7.076, 24.547], [7.028, 9.928, 22.537], [0.022, 5.93, 24.123], [6.984, 10.116, 20.355], [1.752, 6.049, 20.851], [1.778, 3.268, 23.018], [3.524, 5.93, 24.125], [5.098, 0.704, 19.869], [8.775, 1.83, 24.547], [7.028, 4.675, 22.538], [0.019, 10.145, 20.4], [3.427, 8.454, 16.417], [0.39, 4.985, 12.991], [0.104, 6.156, 18.735], [1.711, 1.295, 13.503], [2.637, 0.471, 17.35], [9.704, 2.357, 15.724], [2.992, 5.884, 18.665], [5.831, 3.193, 14.239], [4.31, 5.506, 13.523], [8.787, 3.504, 16.699], [8.713, 6.089, 15.903], [2.09, 4.873, 16.686], [7.179, 8.842, 18.805], [5.182, 4.313, 15.457], [5.119, 7.182, 18.204], [6.62, 7.436, 12.342], [4.875, 7.779, 14.713], [0.41, 5.48, 15.262], [1.492, 9.785, 15.217], [8.855, 0.769, 15.952], [10.284, 0.834, 18.66], [5.504, 3.443, 17.006], [1.921, 0.697, 20.147], [3.97, 1.729, 13.558]]}, "structure_after_r2SCAN": {"cell_angstrom": [10.5, 10.5, 30.0], "elements": "Si O O O O Si Si O O O Si O Si O O Si Si O Si Si O O O O O O O Si O O Si O O O O O O O Si O Si Si O O Si O Si O O O O Si O O O O Si O O O Si O O Si O O Si O O Si Si Si O Hf Hf O O O O O O O O Hf O Hf O O O O O Hf O Hf O Hf O O O O O Hf Hf O O Hf Hf O O O O O Hf Hf O O O O Hf Hf O O O O Hf Hf O O O O Hf Hf O O Hf Hf O Hf Hf O O O Hf O Pm O O O W O O O O Pm Pm O W Pm O Pm O O O O O O Pm", "tags": "00000101101101110010101010110010110000110110010101101101111000011010010022122212111111222121212112212111221211122211112212211211122222211221221111111111111111111111111", "positions_angstrom": [[2.89, 8.423, 6.023], [7.888, 6.806, 6.371], [8.286, 2.009, 7.349], [9.665, 8.575, 5.875], [4.387, 8.602, 5.447], [1.013, 10.077, 13.717], [6.776, 9.222, 8.904], [4.118, 3.059, 10.147], [6.975, 5.11, 14.69], [8.072, 8.752, 8.04], [9.03, 10.039, 12.04], [2.592, 4.397, 11.455], [1.938, 3.24, 7.09], [6.937, 10.357, 9.989], [9.083, 6.574, 13.275], [9.376, 5.115, 10.045], [1.843, 8.073, 8.564], [3.144, 2.26, 6.61], [8.235, 7.062, 11.993], [1.388, 6.0, 6.564], [6.494, 2.155, 10.708], [4.971, 0.527, 5.857], [2.002, 9.358, 12.568], [1.742, 9.541, 5.665], [0.226, 5.685, 10.639], [8.966, 5.626, 8.559], [4.589, 6.075, 10.666], [2.902, 9.79, 15.873], [0.643, 9.047, 8.023], [0.4, 2.81, 6.785], [10.314, 1.982, 10.318], [2.182, 4.626, 6.327], [4.313, 8.356, 11.726], [3.673, 8.493, 18.522], [7.006, 9.18, 5.612], [5.868, 2.868, 6.302], [1.496, 6.551, 8.096], [10.315, 5.756, 6.267], [2.664, 8.255, 11.63], [6.194, 7.914, 9.707], [8.16, 8.385, 6.446], [6.432, 0.658, 11.36], [7.587, 0.199, 12.437], [10.125, 0.452, 6.395], [8.85, 5.644, 6.936], [1.394, 2.286, 10.795], [0.329, 9.528, 6.485], [2.141, 8.3, 10.12], [4.987, 1.571, 8.361], [9.502, 3.421, 10.246], [2.466, 6.744, 12.274], [9.874, 1.693, 7.367], [9.764, 0.752, 11.22], [4.968, 0.453, 11.92], [2.157, 7.042, 5.587], [8.18, 5.801, 10.95], [5.488, 7.399, 11.022], [1.277, 2.502, 16.021], [8.764, 8.53, 11.409], [5.635, 9.435, 7.777], [4.702, 1.822, 6.768], [6.578, 3.609, 8.663], [3.113, 8.473, 7.64], [3.643, 5.579, 11.902], [10.003, 9.683, 13.285], [1.97, 3.516, 8.675], [2.517, 3.313, 10.182], [10.328, 1.296, 8.851], [8.047, 4.34, 6.471], [5.56, 2.619, 9.488], [7.188, 3.207, 7.193], [5.518, 9.542, 6.164], [3.713, 2.215, 22.014], [0.212, 0.744, 23.408], [1.914, 7.464, 18.708], [7.208, 2.214, 22.019], [5.458, 4.702, 23.784], [5.463, 7.143, 23.835], [4.641, 5.873, 15.665], [5.464, 9.951, 23.781], [3.893, -0.191, 14.668], [7.519, 0.872, 17.68], [8.923, 8.864, 20.135], [3.758, 9.996, 19.745], [1.917, 8.849, 20.252], [0.247, 4.874, 19.73], [0.209, 4.742, 21.827], [0.207, 7.466, 22.022], [0.218, 9.994, 21.823], [8.866, 0.889, 19.932], [1.965, 9.949, 23.778], [7.956, 9.703, 16.336], [3.71, 4.743, 21.829], [3.628, 4.773, 19.685], [0.21, 2.217, 22.021], [7.279, 5.019, 19.638], [8.996, 6.118, 19.994], [3.711, 7.464, 22.025], [8.958, 4.702, 23.783], [6.47, 8.789, 15.492], [7.215, 7.462, 22.016], [1.833, 1.98, 18.118], [9.073, 7.535, 18.514], [5.454, 5.92, 19.499], [1.965, 1.89, 23.831], [3.713, 0.744, 23.406], [5.532, 2.501, 18.181], [8.957, 7.146, 23.842], [0.325, 3.451, 18.276], [9.968, 3.184, 13.652], [9.016, 3.581, 20.128], [3.717, 9.988, 21.824], [7.211, 5.996, 23.411], [8.959, 3.332, 22.31], [9.064, 8.069, 16.393], [3.565, 3.24, 18.041], [7.268, 3.464, 18.323], [1.987, 3.551, 20.16], [7.21, 0.746, 23.41], [8.96, 8.582, 22.307], [5.549, 8.995, 20.246], [1.958, 4.698, 23.783], [8.965, 9.955, 23.775], [5.339, 3.454, 20.039], [9.01, 2.3, 18.454], [1.96, 8.58, 22.307], [7.637, 6.131, 17.821], [0.295, 8.745, 18.361], [3.456, 3.638, 14.59], [5.458, 1.895, 23.837], [5.46, 3.334, 22.309], [5.464, 8.58, 22.308], [1.954, 7.141, 23.837], [7.211, 9.992, 21.826], [0.206, 5.994, 23.413], [7.167, 10.176, 19.646], [1.928, 6.104, 20.147], [1.961, 3.332, 22.307], [3.708, 5.994, 23.414], [5.298, 0.755, 19.128], [8.959, 1.895, 23.836], [7.212, 4.74, 21.828], [0.187, 10.213, 19.717], [3.46, 8.264, 16.069], [0.438, 5.157, 12.828], [0.25, 6.213, 18.069], [1.276, 1.16, 13.7], [2.842, 0.35, 17.115], [10.195, 2.226, 15.146], [3.218, 5.947, 18.007], [5.654, 2.972, 13.459], [4.58, 5.518, 13.165], [9.183, 3.202, 16.259], [8.946, 5.889, 15.649], [2.419, 4.826, 16.164], [7.338, 8.833, 18.129], [5.412, 4.209, 14.722], [5.32, 7.191, 17.601], [6.591, 7.339, 12.243], [4.848, 7.894, 14.295], [0.636, 5.534, 15.014], [1.408, 9.529, 15.184], [9.247, 0.684, 15.325], [10.545, 0.941, 18.044], [5.591, 3.167, 16.205], [2.067, 0.79, 19.696], [3.689, 1.621, 13.403]]}, "notes_on_the_results": {"known_limit": "Where our DFT code holds a lanthanide's 4f shell in the core, it uses pslibrary's PAW files with an added f projector. That projector was set by agreement with VASP, so a repeat in VASP isn't wholly independent. "}, "run_times": ["melt and quench of 2 cells with the learned potential PET-MAD, 64 runs (167 atoms): 3,200 to 5,192 s each on 4 vCPUs (AMD EPYC, Intel Xeon).", "r²SCAN relaxation in our DFT code, 128 runs (167 atoms): 168 to 844 s each on 16 vCPUs (AMD EPYC, Intel Xeon).", "HSE06 single point in our DFT code, 4 runs (167 atoms): 476 to 1,114 s each on 16 vCPUs (AMD EPYC, Intel Xeon)."]}